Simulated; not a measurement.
{"formula": "CaTi2S4", "space_group": "C2/m", "property": "magnetocrystalline anisotropy and orbital moments", "method": {"name": "r²SCAN with spin–orbit coupling, in the projected form, by second variation, summed by tetrahedra", "program": "dft", "known_error": "On 20 ferromagnetic metals in our tests, given their measured structures and orders, it had the measured easy direction for 16 and the anisotropy constant within a factor of two for 10, but another order can reverse its sign. r²SCAN has no unique form for spins that can tilt. On 60 random magnets with small cells, in the DFT code but with smearing, older PAW data and coarser k-meshes, the spin–orbit part in its multicollinear form, which we trust less, differed from the projected form's by a median of 21%, and had the other sign for 6. In the projected form, second variation came within 10% of self-consistent runs for 56 of the 58 of those that had both."}, "notes": ["The anisotropy is for 0 K, and includes the dipolar energy. We haven't tested the orbital moments against measurements.", "The remaining notes are on the crystal's structure and ground state.", "Without a U, r²SCAN can turn an insulating sulfide or selenide with moments into a metal, as r²SCAN did GaV₄S₈ in our tests, though most such metals had no gap in HSE06 either.", "r²SCAN can give a metal moments that are too large, or that the real one lacks, and can choose the wrong order."], "caution": "The crystal's structure or ground state is in some doubt; see the notes after the results.", "values": {"anisotropy_constant_MJ_per_m3": 0.024, "anisotropy_energy_meV_per_magnetic_atom": 0.011, "easy_axis": "[−0.08 0 1]", "hard_axis": "[0.82 0 1]", "direction_is_clear_of_the_k_point_error": true, "spin_magnetisation_T": 0.16, "orbital_moments_μB": {"spins along [−0.08 0 1]": {"Ti": -0.016}, "spins along b": {"Ti": -0.016}}}, "structure": {"cell": {"a": 14.177, "b": 3.594, "c": 6.061, "beta": 111.67}, "sites": [["Ca", "2a", 0, 0, 0], ["Ti", "4i", 0.2578, 0, 0.2872], ["S", "4i", 0.1344, 0, 0.4808], ["S", "4i", 0.3487, 0, -0.0038]], "relaxed_in": "r²SCAN", "starting_structure": "a calculated one from the Materials Project"}, "ground_state": {"method": "r²SCAN", "program": "dft", "energy_above_hull_meV_per_atom": 56, "magnetic_order": "ferromagnetic", "kind_of_order_is_decided_in_this_method": false}, "notes_on_the_results": {"notes": ["Spin–orbit coupling is added to the collinear state by second variation. In r²SCAN the spin moments within atomic spheres are Ti 0.74 μB.", "The easiest direction is [−0.08 0 1]. Spins along b cost 0.0106 meV per magnetic atom more, and along [0.82 0 1], the hardest, 0.0274. The barrier between the first two is K = 0.0237 MJ/m³, to within about 0.0038 from the k-points and how they are summed.", "In meV per magnetic atom, the energy along b less that along [−0.08 0 1] is made of +0.0073 from spin–orbit coupling in second variation with smearing, +0.0034 from removing the smearing and −0.0001 from the dipolar fields between the atoms (without a sample's shape). Half the change in each element's spin–orbit energy is Ca −0.0001, Ti +0.0033, S +0.0040. That splits what two elements cause together equally between them, and would add up to the first part if second order were exact.", "Orbital moments are means over a site's atoms, projected on orthogonalised (Löwdin) atomic orbitals, in second variation, and positive where parallel to the atom's spin.", "The anisotropy field 2|K|/M would be 0.366 T and the hardness 1.06, but no field, magnetic hardness or energy product is given as a value where μ₀M is under 0.2 T.", "The dipolar part is summed over the spin density of the run without spin–orbit coupling. It leaves out each atom's field on itself, taking an atom to be all the points that lie nearest to it. With touching spheres as the atoms, it would be +0.0000 meV per magnetic atom, in place of −0.0001.", "In its projected form, r²SCAN sees the spin density only along the direction that is being tested, so a tilt of the spins away from that direction has no exchange field.", "The finest k-mesh has 2,304 points. The directions' energies are summed on it by tetrahedra, which have no smearing but converge more slowly with the k-mesh. The density, the spin and orbital moments and the elements' shares have a Gaussian smearing of 0.1 eV. The PAW data and the cutoff, of 396 eV, are the defaults of the DFT code.", "The remaining notes are on the crystal's structure and ground state.", "The magnetic order is undecided, since the lowest states are too close to rank with confidence."]}, "run_times": {"this_property": ["r²SCAN single point (7 atoms, 288 k-points, spin-polarised): 19 s on 4 vCPUs (Intel Xeon).", "NumPy and SciPy, dipolar sum over the spin density: 3 s on 4 vCPUs (Intel Xeon).", "r²SCAN single point with force-theorem magnetic anisotropy, continued from the converged state (7 atoms, 288 k-points, 2,304-point k-mesh for the non-self-consistent bands, spin-polarised): 2.6 min on 4 vCPUs (Intel Xeon).", "Together these used 12 vCPU-minutes."]}}